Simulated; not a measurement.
{"formula": "K2Li2TiSe4", "space_group": "I-42m", "property": "spin–orbit splittings at the band edges", "method": {"name": "r²SCAN with spin–orbit coupling", "program": "dft", "known_error": "In our tests on 11 semiconductors with no atom heavier than tellurium, r²SCAN's split-off energies were typically 5% under the measured ones (in Carrier and Wei, arXiv:cond-mat/0403409), while its gaps are usually too narrow, and its spin splittings have had only one test against measurement (Sakano et al., arXiv:1205.3005)."}, "notes": ["The bands, and so the gap, were made self-consistent with spin–orbit coupling, with no atom moved.", "Coordinates of k are in the reciprocal axes of the conventional cell.", "The remaining notes are on the crystal's structure and ground state.", "The gap in r²SCAN+rVV10 is typically 20 to 30% too narrow, by our tests."], "structure": {"cell": {"a": 6.403, "c": 14.108}, "sites": [["K", "4e", 0, 0, 0.2786], ["Li", "4c", 0, 0.5, 0], ["Ti", "2a", 0, 0, 0], ["Se", "8i", 0.2181, 0.2181, 0.0934]], "relaxed_in": "r²SCAN+rVV10", "starting_structure": "a calculated one, made by putting other elements into a structure from the Materials Project or the Crystallography Open Database and relaxing it with the learned potential PET-OMat"}, "values": {"r²SCAN_gap_without_the_coupling_eV": 2.54, "r²SCAN_gap_with_the_coupling_eV": 2.52, "valence_top_at": "near k = (0.48, 0, 0.17)", "conduction_bottom_at": "Γ", "valence_spin_splitting_meV": 3, "valence_spin_splitting_coefficient_α_eV_Å": 0.08, "conduction_spin_splitting_meV": 0, "conduction_spin_splitting_coefficient_α_eV_Å": "under 0.05"}, "ground_state": {"method": "r²SCAN+rVV10", "program": "dft", "energy_above_hull_meV_per_atom": 70, "magnetic_order": "none"}, "notes_on_the_results": {"notes": ["Without the coupling, neither edge is a threefold level that lies clear of the other bands, so no split-off energy is given.", "Spins at the valence edge: the band's two branches lie 2.9 meV apart. The edge lies 0.150 Å⁻¹ from the zone-boundary point k = (0.5, 0, 0.5), where time reversal makes them meet, and 1.4 meV higher than the band there. Near that point they part by 2αk, with a linear coefficient α of 0.08 eV Å along [1 0 0] and next to nothing across it. The edge was found in a direction in which α is under 0.05 eV Å. The spins keep mostly to one axis, roughly along [1 0 0]. Their component along it makes up 100% of their squared length, with each direction of k weighted by its splitting squared. The points that are equivalent to it, or nearly, have other axes, and over them all the share is 50%. Rashba's pattern makes up 0% of the spins' squared length, with the same weights.", "Spins at the conduction edge: the band's two branches lie within 1 meV of each other. Near Γ they have no splitting that is linear in k, or one with a coefficient under 0.05 eV Å. The fit gives about 0.007, which is too small to be resolved here.", "The remaining notes are on the crystal's structure and ground state.", "The crystal lies 70 meV per atom above another structure of this formula, one from our own calculations in space group P2/c."]}, "run_times": {"this_property": ["r²SCAN single point, 2 runs (9 atoms): 10 s (147 k-points) and 17 s (32 k-points) on 4 vCPUs.", "r²SCAN single point with band energies, 3 runs (9 atoms, 32 k-points): from 8 s (bands at 15 k-points) to 41 s (bands at 40 k-points) on 4 vCPUs, summing to 84 s.", "r²SCAN+SOC single point with band energies (9 atoms, 32 k-points, with a search for the band edges over many further k-points): 48 s on 16 vCPUs (Intel Xeon).", "Together these used 20 vCPU-minutes."]}}